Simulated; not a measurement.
{"formula": "Au7Al3", "space_group": "P6_3mc", "property": "plasma frequency and Fermi velocity", "method": {"name": "r²SCAN", "program": "The DFT code and BoltzTraP2 26.3.1", "known_error": "In our tests on 28 metals, its plasma frequencies missed the measured ones by 13% in the median and were mostly too high, most of all in the magnets Fe and FeSn, at 1.7 and 2.6 times the measured."}, "notes": ["BoltzTraP2 interpolated the bands from 360 irreducible k-points. The sums over the Fermi surface are at 300 K, without spin–orbit coupling. The plasma frequency is Drude's, unscreened. All electrons are taken to have one mean free path λ, which isn't calculated. Correlations that make electrons heavier are left out."], "values": {"plasma_frequency_eV": 4.9, "rms_fermi_velocity_1e5_m_per_s": 7.39, "resistivity_times_mean_free_path_1e-16_ohm_m2": 17.4, "lowest_plasma_frequency_eV": 4.33, "highest_plasma_frequency_eV": 5.16, "resistivity_times_mean_free_path_along_best_axis_1e-16_ohm_m2": 15.9, "resistivity_times_mean_free_path_along_worst_axis_1e-16_ohm_m2": 21.8}, "structure": {"cell": {"a": 8.333, "c": 5.873}, "sites": [["Au", "2b", "1/3", "2/3", 0], ["Au", "6c", 0.1114, 0.8886, 0.3144], ["Au", "6c", 0.4669, 0.5331, 0.362], ["Al", "6c", 0.2058, 0.7942, 0.6925]], "relaxed_in": "r²SCAN", "starting_structure": "a calculated one from the Alexandria database"}, "ground_state": {"method": "r²SCAN", "program": "dft", "energy_above_hull_meV_per_atom": 21, "magnetic_order": "none"}, "notes_on_the_results": {"notes": ["The plasma frequency is 5.16 eV in the ab plane and 4.33 along c, with a root mean square of 4.90. On their own k-mesh, these sums have 0.30 states per eV and atom at the Fermi level.", "The resistivity times λ is 15.9 × 10⁻¹⁶ Ω m² in the ab plane and 21.8 along c, with a harmonic mean of 17.4."]}, "run_times": {"this_property": ["r²SCAN single point with band energies, 7 runs (20 atoms, 175 k-points): from 12 s (bands at 35 k-points) to 86 s (bands at 360 k-points) on 16 vCPUs, summing to 5.2 min.", "BoltzTraP2, band interpolation and Boltzmann transport, 4 runs (20 atoms): from 11 s (6 bands, 35 irreducible k-points) to 14 s (7 bands, 360 irreducible k-points) on 4 vCPUs (AMD EPYC), summing to 49 s.", "Together these used 86 vCPU-minutes."]}}